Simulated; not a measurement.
{"property": "adsorption energy", "adsorbate": "AlMe2(OiPr)", "adsorbate_name": "isopropoxodimethylaluminium", "adsorbate_formula": "C5H13AlO", "surface": "bare Ir(111)", "series": ["Adsorption of compounds of Al on bare Ir(111), changing the ligands", "Adsorption of AlMe2(OiPr) on the close-packed faces of bare metals, changing the metal"], "definition": "The energy of the slab with one adsorbate, less those of the relaxed clean slab and the free adsorbate, so that a negative one means binding. It has no zero-point, thermal or spin–orbit term.", "method": "Plane-wave PAW DFT, with a dipole correction and Gaussian smearing of 0.2 eV, extrapolated to none. r²SCAN+rVV10 relaxed the slabs at a cutoff of 570 eV with a shifted 2×2 mesh, and their energies are single points with a shifted 3×3 mesh. rev-vdW-DF2 and vdW-DF2 each relaxed the lowest structure and its references again, with no search of its own (so a looser form may be lower in it) and with the slab scaled to its own lattice, at 510 eV (570 for vdW-DF2). The free adsorbate is in a box, at Γ with 0.01 eV of smearing, relaxed from a conformer that the learned potential OrbMol chose. The DFT code's cutoffs are the middle of a smooth edge, and its single points have its search for lower electronic states. The slab's runs have no spin.", "slab": "The slab was cut from the bulk crystal, with 4 atomic layers. The lowest 2 are held at the bulk's places. Its cell has 64 Ir, and one adsorbate on one side, which is 0.98 per nm².", "search": "The learned potential PET-MAD with D3 and another learned potential proposed poses from 240 starts and 48 further moves. DFT took a few steps in 10 trials, and went on to relax 5. The search was for the whole molecule, and didn't look for its reactions, whose products may lie much lower. Starts were put in contact, so a barrier may lie between the gas and a structure here.", "known_errors": "Against 16 measured energies of NH₃ and small organic molecules on Cu, Ag, Au and Pt, r²SCAN+rVV10 failed our check. It missed them by 0.22 eV on average (31% of their mean), always binding too strongly, and changes between like cases by 0.22 eV (42%). The other methods' errors in the energies were 11% in rev-vdW-DF2, 34% in vdW-DF2 and 55% in RPBE (4 cases). None of those adsorbates had Al. Against the RPA on its own structures, on Cu, Ru, Mo and TiN, r²SCAN+rVV10 bound molecules more strongly by 0.42 eV on average (44%, in 38 cases), and atoms and radicals by 0.45 eV (12%, in 17). rev-vdW-DF2 did so by 21% and 13%. In 70 random cases, two searches that were at least as thorough as this one differed by over 0.05 eV in five (by up to 1.2 eV, or about 50%), and in a sixth only one of them found a minimum with the molecule whole. So a lower structure is missed in a few per cent or more. In 25 cases, 1.3 to 2 times the area moved the energy by 0.02 eV on average (1%), and 0.19 at most. On ten metallic faces two more held layers moved CO's and O's energies by 0.06 eV on average (2%), and by 0.13 at most. ", "notes": ["The energies count from a single molecule, but its vapour can be largely dimers or larger clusters, from which it would bind less strongly."], "doubts": ["Some of these results are doubtful; see the notes after them."], "adsorption_energy_eV": {"r²SCAN+rVV10": -2.92, "rev-vdW-DF2": -2.44, "vdW-DF2": null}, "why_null": {"vdW-DF2": "It didn't keep this form in that functional. It is split into C4H10AlO (bonded to the surface's Ir) and CH3 (bonded to the surface's Ir). Within the adsorbate 1 Al–C bond opened."}, "agreement": "The 2 functionals agree on the sign. They span 0.48 eV, or 16% of r²SCAN+rVV10's value.", "in_r²SCAN+rVV10": {"geometry": {"about": "A bond here is a distance within 0.4 Å of the sum of two covalent radii, or 0.3 Å with H.", "binding": "Its Al is bonded to 2 Ir of the surface; 1 of its C is bonded to 1 Ir of the surface; its O is bonded to 1 Ir of the surface.", "bonds_to_the_surface": {"adsorbate Al (which had bonds to 2 C and 1 O) to surface Ir": {"ang": [2.47, 2.61], "bond_index_ICOBI": [0.47, 0.28]}, "adsorbate C (which had bonds to 1 Al and 3 H) to surface Ir": {"ang": [2.16], "bond_index_ICOBI": [0.56]}, "adsorbate O (which had bonds to 1 C and 1 Al) to surface Ir": {"ang": [2.15], "bond_index_ICOBI": [0.29]}}, "height_of_its_lowest_Al_over_the_outermost_Ir_ang": 2.14, "its_most_changed_bonds_free_and_adsorbed_ang": {"Al–C": [[1.94, 2.319], [1.949, 1.95]], "Al–O": [[1.698, 1.796]], "C–O": [[1.416, 1.44]]}, "largest_move_in_the_slab_but_for_H_ang": {"Ir": 0.22}, "shortest_distance_to_its_periodic_images_ang": 4.88}, "parts_of_the_energy_eV": {"straining_the_slab": 0.34, "straining_the_adsorbate": 2.71, "between_its_periodic_images_without_the_slab": -0.02, "joining_the_two_in_those_shapes": -5.95}, "rVV10's_term_within_the_whole_eV": -0.82, "bader_charges_e": {"net_on_the_adsorbate's_atoms": 0.65, "at_its_closest_bonds_before_and_after": {"adsorbate C (which had bonds to 1 Al and 3 H)": [-0.76, -0.34], "adsorbate Al (which had bonds to 2 C and 1 O)": [2.4, 2.38], "adsorbate O (which had bonds to 1 C and 1 Al)": [-1.43, -1.29], "surface Ir": [-0.07, -0.57]}}, "dipole_of_the_free_adsorbate_debye": 0.88, "work_function_clean_and_covered_eV": [5.63, 4.56], "d_band_centre_of_the_clean_site_from_the_fermi_level_eV": {"Ir": -2.32}, "other_relaxed_structures": [{"binding": "Its Al is bonded to 2 Ir of the surface; 1 of its C is bonded to 1 Ir of the surface; its O is bonded to 1 Ir of the surface.", "closest_bonds": ["adsorbate Al (which had bonds to 2 C and 1 O) to surface Ir, 2.46 Å", "adsorbate Al (which had bonds to 2 C and 1 O) to surface Ir, 2.60 Å"], "energy_from_the_same_zero_eV": -2.87}, {"binding": "Its Al is bonded to 3 Ir of the surface; 2 of its C are each bonded to 1 Ir of the surface.", "closest_bonds": ["adsorbate Al (which had bonds to 2 C and 1 O) to surface Ir, 2.42 Å", "adsorbate Al (which had bonds to 2 C and 1 O) to surface Ir, 2.54 Å"], "energy_from_the_same_zero_eV": -2.77}, {"binding": "It is split into C4H10AlO (bonded to the surface's Ir) and CH3 (bonded to the surface's Ir). Within the adsorbate 1 Al–C bond opened.", "energy_from_the_same_zero_eV": -2.63}], "structure": {"about": "In Å, from the slab's nearest atom, with z along the outward normal.", "cell_ang": [[10.844, 0.0, 0.0], [-5.422, 9.391, 0.0], [0.0, 0.0, 31.0]], "adsorbate": ["Al 1.77 0.70 2.09", "C 1.15 2.93 2.24", "H 2.10 3.16 2.74", "H 0.54 2.27 2.88", "H 0.57 3.86 2.25", "C 2.88 0.62 3.69", "H 3.75 1.27 3.56", "H 3.25 -0.40 3.85", "H 2.36 0.94 4.60", "C -1.75 -0.28 3.61", "C -0.60 -0.99 2.93", "C 0.32 -1.73 3.86", "O 0.13 -0.03 2.14", "H -2.38 -0.99 4.15", "H -2.37 0.23 2.86", "H -1.37 0.47 4.32", "H -1.02 -1.72 2.21", "H 1.12 -2.22 3.29", "H 0.77 -1.06 4.60", "H -0.23 -2.51 4.39"], "nearest_atoms_of_the_slab": ["Ir 0.00 0.00 0.00", "Ir 1.39 2.42 0.16", "Ir -1.32 -2.34 -0.06", "Ir 2.80 -0.01 -0.03", "Ir 0.04 4.74 -0.07", "Ir -2.69 0.02 -0.06", "Ir 2.77 4.73 -0.07", "Ir -1.35 2.38 -0.06", "Ir 1.42 -2.36 -0.07", "Ir 4.13 2.37 -0.05", "Ir -4.02 -2.33 -0.06", "Ir 0.04 -4.68 -0.06"]}}, "as_the_other_functionals_relaxed_it": {"rev-vdW-DF2": {"lattice_longer_by_percent": 0.6, "bond_from_its_Al_to_Ir_ang": 2.48}}, "orbital_levels_from_the_vacuum_eV": {"about": "An empty level within 1.2 eV of the vacuum is left out.", "r²SCAN+rVV10": {"free_adsorbate": {"highest_filled": -6.43}}}, "notes_on_the_results": {"doubts": ["It counts as whole, but has 1 Al–C bond stretched by over 18%, and so has gone part of the way to a reaction."]}, "runs_below": "They are those on the slab with its adsorbate, and any that ran out of memory. The references' had like inputs, and are left out with their warnings. The first steps were stopped after six on purpose, which the DFT code can call a failure.", "run_times": ["run in the DFT code that needed more memory: 39 s on 8 vCPUs (AMD EPYC).", "relaxations with a learned potential, and not DFT (84 atoms): 51 s on one shared H100.", "search for poses with the learned potential PET-MAD-S 1.6.0 and D3 (84 atoms): 1,293 s on 16 vCPUs (AMD EPYC).", "r²SCAN+rVV10 first steps from several poses in the DFT code, 3 runs (84 atoms): 1,045 to 2,048 s each on 8 vCPUs (Intel Xeon).", "r²SCAN+rVV10 relaxation, 5 runs (84 atoms): 594 to 1,058 s each on 8 vCPUs (AMD EPYC, Intel Xeon).", "r²SCAN+rVV10 single point, 6 runs (84 atoms): 400 to 1,752 s each on 8 vCPUs (AMD EPYC, Intel Xeon).", "rev-vdW-DF2 relaxation (84 atoms): 1,170 s on 8 vCPUs (Intel Xeon).", "rev-vdW-DF2 single point (84 atoms): 191 s on 8 vCPUs (Intel Xeon).", "vdW-DF2 relaxation (84 atoms): 1,099 s on 8 vCPUs (Intel Xeon).", "vdW-DF2 single point (84 atoms): 128 s on 16 vCPUs (AMD EPYC)."]}